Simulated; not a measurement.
{"formula": "KLi6TaO6", "space_group": "R-3m", "property": "electric field gradients and quadrupole couplings", "method": {"name": "r²SCAN", "program": "dft", "known_error": "In our tests on 74 crystals, 83 quadrupole couplings of various elements lay typically 10% from the measured ones, and within 25% four times in five, though small ones can be far off."}, "notes": ["The gradients are for atoms at rest. Vzz is the tensor's principal value of largest size. A coupling is the size of eQVzz/h, for the isotope's tabulated quadrupole moment Q (Stone, IAEA, INDC(NDS)-0833, 2021).", "Spin–orbit coupling is left out, which can move the gradients at and beside Ta. In our tests it moved some heavy elements' by next to nothing, and Bi's in Bi₂Se₃ by over half.", "The remaining notes are on the crystal's structure and ground state.", "In a wide-gap oxide of Ti, V, Nb, Ta, Mo or W, the gap in r²SCAN is typically 0 to 15% below the measured edge of absorption, by our tests."], "values": {"sites": {"K": {"Vzz_1e21_V_per_m2": -1.6, "asymmetry": 0.0, "isotope": "39K", "quadrupole_coupling_size_MHz": 2.34, "highest_NQR_line_MHz": 1.17}, "Li": {"Vzz_1e21_V_per_m2": 0.23, "asymmetry": 0.29, "Vzz_axis": "at 61° to its shortest bond (to O)", "isotope": "7Li", "quadrupole_coupling_size_MHz": 0.223, "highest_NQR_line_MHz": 0.113}, "Ta": {"Vzz_1e21_V_per_m2": 13.4, "asymmetry": 0.0, "isotope": "181Ta", "quadrupole_coupling_size_MHz": 1026, "highest_NQR_line_MHz": 220}, "O": {"Vzz_1e21_V_per_m2": 1.34, "asymmetry": 0.53, "isotope": "17O", "quadrupole_coupling_size_MHz": 0.831, "highest_NQR_line_MHz": 0.237}}}, "structure": {"cell": {"a": 8.191, "c": 7.188}, "sites": [["K", "3a", 0, 0, 0], ["Li", "18g", 0.3441, 0, 0.5], ["Ta", "3b", 0, 0, 0.5], ["O", "18h", 0.1187, 0.8813, 0.6531]], "relaxed_in": "r²SCAN", "starting_structure": "a calculated one from the Materials Project"}, "ground_state": {"method": "r²SCAN", "program": "dft", "energy_above_hull_meV_per_atom": 0, "magnetic_order": "none"}, "run_times": {"this_property": ["r²SCAN single point with electric field gradients (14 atoms, 7×7×7 k-mesh): 7 s on 4 vCPUs (AMD EPYC)."]}}